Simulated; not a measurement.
{"formula": "Hf3SnO8", "space_group": "P2", "property": "point defect", "of": {"defect": "Sn on Hf's site", "site": ["Hf", "1c", 0.5, 0.4998, 0]}, "method": {"name": "r²SCAN supercell at one k-point, searched from several starting structures in PBEsol, relaxed in VASP, given its energies by single points in our DFT code, corrected for its size, and set against HSE06's band edges", "program": "VASP 6.6.1 for the supercells' structures, with our DFT code for their energies, our DFT code for the band edges and the permittivity, and pydefect 0.10.1 for the correction", "known_error": "This sort of defect wasn't checked systematically, but donors' levels deeper than 0.1 eV were 0.4 eV from measured ones on average, and anion vacancies' 0.6 eV; formation energies were 0.5 eV off for Schottky and Frenkel pairs, nearly all in halides, and a like calculation of neutral oxygen vacancies was 0.8 eV off. All those tests but the oxygen vacancies' had VASP's energies for the supercells, and not our DFT code's. The cells weren't relaxed again in our DFT code, which would usually change the energies only slightly."}, "notes": ["An electron that might trap itself beside it wasn't sought. Only the nearest neighbours are listed, so longer bonds may be left out. HSE06 often makes so wide a gap too narrow, by a few tenths of an eV or, in the widest, by over 2 eV, so levels may lie further from one edge or both than is given, and one just inside the true gap may be missed. The edges' error also passes into the formation energies of charged states, and of those with a shallow or localised carrier.", "The remaining notes are on the crystal's structure and ground state.", "The gap in r²SCAN is typically 20 to 30% too narrow, by our tests."], "caution": "Some of these results are doubtful; see the notes after them.", "structure": {"cell": {"a": 4.882, "b": 5.728, "c": 5.217, "beta": 90.51}, "sites": [["Hf", "1a", 0, 0, 0], ["Hf", "1b", 0, 0.6424, 0.5], ["Hf", "1c", 0.5, 0.4998, 0], ["Sn", "1d", 0.5, 0.1474, 0.5], ["O", "2e", 0.2208, 0.7115, 0.83], ["O", "2e", 0.231, 0.9239, 0.329], ["O", "2e", 0.2729, 0.4225, 0.3251], ["O", "2e", 0.2752, 0.2105, 0.8249]], "relaxed_in": "r²SCAN", "starting_structure": "a calculated one from the Materials Project"}, "values": {"host_band_gap_eV": 5.51, "stable_charges": [0], "further_charges_may_be_stable": true, "transition_levels": [], "formation_energy_with_fermi_level_at_valence_band_top_eV": {"0": -0.03}, "formation_energy_with_fermi_level_in_mid_gap_eV": -0.03, "growth_for_these_energies": {"favours_the_defect": "most", "chemical_potentials_from_elements_at_0_K_eV": {"Sn": 0.0, "Hf": -5.8}, "in_equilibrium_with": ["the phases into which the crystal would decompose, in its place", "solid HfO₂ from the Materials Project", "solid SnO₂ from the Materials Project"]}}, "ground_state": {"method": "r²SCAN", "program": "our DFT code", "energy_above_hull_meV_per_atom": 34, "magnetic_order": "none"}, "notes_on_the_results": {"notes": ["Charges from +2 to −2 were calculated, in a supercell of 96 atoms whose images lie 11.3 Å apart. There, at one mean-value k-point, away from Γ, VASP relaxed 20 defect structures with PBEsol, and then, with r²SCAN, the best at each charge that the defect held. A relaxation stops, often at its first step in the second functional, once it is predicted to gain under 4 meV more in the first or 8 meV in the second, and that gain is counted. One that runs out of steps may have up to 50 meV left. The size correction (after Kumagai and Oba) uses a static permittivity of 17 to 21 by axis. Of three sites it is on the one that is lowest at a charge of 0, by 0.08 and 0.09 eV in PBEsol. Its other charges were started only there, and on another site its levels may differ.", "Aligned by the mean electrostatic potential, HSE06's valence-band top lies 0.75 eV below r²SCAN's, and its conduction-band bottom 0.34 eV above r²SCAN's, whose gap is 4.41 eV with the supercell's settings. These values leave out spin–orbit coupling, which hardly changes the ground state's gap. Unless it is said below, a deep level stays put while those edges move, so its depth changes by that edge's shift.", "The formation energies and levels are from single points in our DFT code with r²SCAN, at the same k-point, on the structures that VASP relaxed: the perfect cell's and the defect's at charges of +2, 0, −1 and −2, and also as the trapped hole distorts it. The elements' energies are our DFT code's too, as the chemical potentials are. The structures, the spins, the orbitals that decide which states count and the relaxation that follows a capture are VASP's. So are r²SCAN's own gap and band edges above, and the energy by which the perfect crystal traps a carrier, which therefore compares only roughly with the energies here.", "At a charge of 0, it has 6 O at 2.04 to 2.14 Å, where Hf had 6 O at 2.02 to 2.18 Å. At a charge of −2, it has 6 O at 1.99 to 2.13 Å, where Hf had 6 O at 2.02 to 2.18 Å. At a charge of +1 the defect has the localised hole. 77% of its orbital is on one O, with 6% on another O nearby. The first O's bond to Sn, of 2.04 Å, lengthens by 0.07 Å, and its 2 bonds to Hf, of 2.07 to 2.16 Å, lengthen by between 0.14 and 0.19 Å.", "At a charge of +2 it or the atoms near it can rearrange, but the best such structure that was found misses being stable by 0.40 eV where it comes nearest: it has 5 O at 1.94 to 2.07 Å, where Hf had 6 O at 2.02 to 2.18 Å (of which 1 O is now 2.39 Å away), and lies 0.3 Å off the site, and one O atom has moved 1.2 Å off its site, and two O have formed a bond of 1.52 Å.", "These energies put the crystal 34 meV per atom above its competing phases of other formulas, so it is taken as level with them, which narrows the chemical potentials' range or fixes them.", "The following capture's numbers are only for information, and aren't settled, since the energy of one of its two charges isn't. At a charge of −2 the defect can capture a hole from the valence-band top, which frees 4.49 eV. The atoms then move, by 5.0 amu^½ Å in mass-weighted distance, and give 0.92 eV to phonons, so the emission peaks at 3.57 eV. Of that relaxation, 0.09 eV is the correction for the cell's size, mostly for the ions' polarisation beyond it. The motion and its forces are only those within the cell. By the forces that set off that motion, the phonons' mean energy is 65 meV, and so the Huang–Rhys factor is 14. That makes the band 0.58 eV wide at half its height in the cold, and 0.63 eV at 300 K. The two states' parabolas cross 3.4 eV up, which is the classical barrier to capture without light. Any error in HSE06's gap passes into these energies. This capture is at the level (−1/−2), 4.49 eV above the valence-band top and 1.02 eV below the conduction-band bottom. That isn't among the levels above, since the state at a charge of −1 misses being stable by 0.43 eV where it comes nearest. In that state, with one unpaired electron and 38% of the atoms' spin on one Sn, it has 6 O at 2.14 to 2.23 Å, where Hf had 6 O at 2.02 to 2.18 Å.", "At a charge of −2, but for the move of the conduction-band bottom to HSE06's, electrons are bound hardly more deeply than in the perfect crystal, if at all, and may lie on the host. So that charge isn't counted. A hole traps itself beside it by 0.76 eV, and in the perfect crystal by 0.74 eV, both by VASP, so the defect hardly binds it, and the energy and levels at a charge of +1 aren't counted. Whether a charge more negative than 0 is stable isn't known, since that turns on an energy that this method can't give.", "These numbers aren't settled, and are only for information. With the Fermi level at the valence-band top, the formation energy came out at −0.40 eV at a charge of +2, −0.79 eV at +1, 5.33 eV at −1 and 9.83 eV at −2. A localised carrier's energy is from an orbital of the distorted cell without it, and moves with its band edge from r²SCAN to HSE06. Counted from the valence-band top, the runs put the level (+1/0) at 0.77 eV and the level (0/−2) at 4.93 eV.", "O₂ is taken as no richer than at 1000 K and 1 bar, and all else is at 0 K. When neutral it costs about nothing, so it mixes freely with the host."]}, "run_times": {"this_property": ["Our DFT code, r²SCAN single point, 7 runs: from 16 s (12 atoms, 72 k-points) to 3.4 min (96 atoms, 1 k-point, spin-polarised, charged cell) on 4 vCPUs (Intel Xeon), summing to 10 min.", "Our DFT code, HSE06 single point with band energies (12 atoms, 36 k-points, bands at 2 k-points): 48 s on 16 vCPUs (AMD EPYC).", "Our DFT code, r²SCAN single point with band energies, 2 runs (12 atoms, 128 k-points): 18 s (bands at 4 k-points) and 37 s (bands at 18 k-points) on 4 vCPUs (Intel Xeon).", "Our DFT code, r²SCAN DFPT Γ-point phonons, permittivity and Born charges with their ground state (12 atoms, 72 k-points, further k-points of its own for the field's response): 28 s on 16 vCPUs (AMD EPYC).", "pydefect, finite-size charge corrections, 26 runs: 2 to 3 s each on 4 vCPUs, summing to 53 s.", "Its runs, timed or not, include those on the perfect crystal, and any on an element, but not those behind its hull of competing phases."]}}